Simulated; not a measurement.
{"formula": "Bi3AsTe6", "space_group": "R3m", "property": "dielectric response", "method": {"name": "r²SCAN perturbation theory for the field, and r²SCAN+rVV10 finite displacements for the vibrations, at 0 K", "program": "dft", "known_error": "In our tests of r²SCAN on salts of Pb or Bi, without spin–orbit coupling, the electronic permittivity was typically 26% too low where it was over 10 (6 crystals)."}, "notes": ["r²SCAN can greatly overstate the polar distortion of a salt of Pb or Bi, and the frequencies and the static permittivity may then be well off.", "The indices and the reflectance, at normal incidence, hold well below the gap and above the vibrations, and the polarisability is by Clausius and Mossotti's relation. A single permittivity is a mean over directions, and the single index and the reflectance follow from the mean electronic permittivity. The principal indices are listed lowest first, and the birefringence is their spread.", "Tensors have x along a and y in the plane of a and b, and a Born tensor is that of the atom at its site's listed position, with a row for each direction of the field. An element's sites are numbered in the structure's order.", "The listed frequencies are harmonic, at Γ and transverse, with each degenerate set given once. Stability away from Γ wasn't calculated.", "The remaining notes are on the crystal's structure and ground state.", "Without spin–orbit coupling, the gap in r²SCAN+rVV10 of a compound of Pb, Bi or Po can be far wider than the real one, as it is in PbTe and Bi₂Te₃.", "With spin–orbit coupling a gap in r²SCAN+rVV10 is usually too narrow, so it needn't be nearer the real one than the gap without."], "caution": "Some of these results are doubtful; see the notes after them.", "structure": {"cell": {"a": 4.304, "c": 62.139}, "sites": [["Bi", "3a", 0, 0, 0], ["Bi", "3a", 0, 0, 0.1056], ["Bi", "3a", 0, 0, 0.506], ["As", "3a", 0, 0, 0.6049], ["Te", "3a", 0, 0, 0.2009], ["Te", "3a", 0, 0, 0.2998], ["Te", "3a", 0, 0, 0.4107], ["Te", "3a", 0, 0, 0.6952], ["Te", "3a", 0, 0, 0.8058], ["Te", "3a", 0, 0, 0.9148]], "relaxed_in": "r²SCAN+rVV10", "starting_structure": "a calculated one, made by putting other elements into a structure from the Materials Project or the Crystallography Open Database and relaxing it with the learned potential PET-OMat"}, "values": {"static_permittivity": null, "electronic_permittivity": 29.5, "ionic_permittivity": null, "refractive_index": 5.43, "principal_refractive_indices": [4.618, 5.797, 5.797], "birefringence": 1.179, "reflectance_below_the_gap": 0.475, "electronic_polarisability_Å3_per_formula_unit": 71.8, "static_permittivity_tensor": null, "electronic_permittivity_tensor": [[33.6, 0, 0], [0, 33.6, 0], [0, 0, 21.3]], "born_charges_e": [{"site": "Bi1", "mean": 5.92, "tensor": [[7.18, 0, 0], [0, 7.18, 0], [0, 0, 3.42]]}, {"site": "Bi2", "mean": 6.05, "tensor": [[7.24, 0, 0], [0, 7.24, 0], [0, 0, 3.67]]}, {"site": "Bi3", "mean": 6.06, "tensor": [[7.32, 0, 0], [0, 7.32, 0], [0, 0, 3.55]]}, {"site": "As", "mean": 7.18, "tensor": [[9.73, 0, 0], [0, 9.73, 0], [0, 0, 2.08]]}, {"site": "Te1", "mean": -3.46, "tensor": [[-4.5, 0, 0], [0, -4.5, 0], [0, 0, -1.38]]}, {"site": "Te2", "mean": -5.77, "tensor": [[-6.66, 0, 0], [0, -6.66, 0], [0, 0, -4.0]]}, {"site": "Te3", "mean": -3.4, "tensor": [[-4.54, 0, 0], [0, -4.54, 0], [0, 0, -1.12]]}, {"site": "Te4", "mean": -3.45, "tensor": [[-4.55, 0, 0], [0, -4.55, 0], [0, 0, -1.25]]}, {"site": "Te5", "mean": -5.49, "tensor": [[-5.77, 0, 0], [0, -5.77, 0], [0, 0, -4.93]]}, {"site": "Te6", "mean": -3.64, "tensor": [[-5.44, 0, 0], [0, -5.44, 0], [0, 0, -0.02]]}], "infrared_active_frequencies_cm-1": [12, 23, 37, 40, 52, 58, 66, 79, 103, 105, 108, 111, 113, 119, 141, 149, 152, 175], "permittivity_that_each_adds": null, "other_optical_frequencies_cm-1": [], "highest_polar_longitudinal_frequency_cm-1": 176}, "ground_state": {"method": "r²SCAN+rVV10", "program": "dft", "energy_above_hull_meV_per_atom": 21, "magnetic_order": "none"}, "notes_on_the_results": {"notes": ["The least direct gap is only 0.47 eV in r²SCAN, whose gaps are usually too narrow, and spin–orbit coupling is left out, so the electronic permittivity and the figures that follow from it may be far off.", "The static permittivity is too unsure to count as a result. A polar vibration, at 12 cm⁻¹, is too near zero to tell whether the crystal would distort, since for such a vibration a real frequency under 20 cm⁻¹ can't be told from an imaginary one. As calculated, the static permittivity would be 349 in the plane of a and b and 27.1 along c, with a mean of 242. The polar vibrations' mean frequency, weighted by what each adds and taken over inverse squares, is only roughly 19 cm⁻¹.", "The lowest optical vibration's kinetic energy is 45% Bi, 37% Te and 18% As, and the highest one's 70% As and 28% Te.", "Spin–orbit coupling closes the gap in r²SCAN+rVV10, so these values, which leave it out, may be far off."]}, "run_times": {"this_property": ["r²SCAN+rVV10 finite-difference Γ-point phonons with their ground state, 2 runs (10 atoms): 1.9 min (169 k-points) and 4.8 min (484 k-points) on 16 vCPUs (AMD EPYC).", "r²SCAN DFPT permittivity and Born charges with their ground state (10 atoms, 169 k-points, further k-points of its own for the field's response): 2.0 min on 16 vCPUs (AMD EPYC).", "Together these used 2.3 vCPU-hours."]}}